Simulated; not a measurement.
{"formula": "BaSrCu4Si2", "space_group": "P-6m2", "property": "optical response and colour of a metal", "method": {"name": "r²SCAN", "program": "dft", "known_error": "In our tests on 21 metals, its reflectance near 633 nm missed the measured one by 4 percentage points in the median, but by 19 to 28 in copper, TiN and AuAl₂, and in an earlier test by 38 in VN."}, "notes": ["The spectrum is that of independent particles, without local fields or spin–orbit coupling. The free electrons' damping isn't calculated, but taken as 0.1 eV. The transitions between bands are smeared by 0.1 eV, and their lifetimes, which would smooth peaks and dips, are left out.", "A reflectance is a flat surface's at normal incidence, and the colour is that of its mirror reflection in daylight. They and ε are means over polarisations. The film is free-standing and has that mean ε, and the sunlight is AM1.5G. The sphere is far smaller than the wavelength, and a value for a range is a mean over photon energy.", "r²SCAN puts the filled d bands of Cu too high, so any transitions from them begin too low, in a true metal by some tenths of an eV.", "The lowest plasmon is taken as the first energy at which ε₁ rises through zero with an ε₂ under 2, or under 5 if that zero is sharp. The strongest peak of energy loss can lie far higher. Over 8 eV ε₁ often grazes zero, so the plasmon can be many eV wide, and another zero could have counted. Its energy hasn't been tested against measurement."], "structure": {"cell": {"a": 4.145, "c": 10.962}, "sites": [["Ba", "1a", 0, 0, 0], ["Sr", "1d", "1/3", "2/3", 0.5], ["Cu", "2g", 0, 0, 0.29], ["Cu", "2h", "1/3", "2/3", 0.2274], ["Si", "2i", "2/3", "1/3", 0.2586]], "relaxed_in": "r²SCAN", "starting_structure": "a calculated one from the Open Quantum Materials Database"}, "values": {"unscreened_plasma_energy_of_free_electrons_eV": 4.43, "least_unscreened_plasma_energy_over_polarisations_eV": 2.63, "polarisation_of_plasmon_and_onset": "across c", "lowest_plasmon_eV": 11.54, "interband_onset_eV": null, "reflectance_percent": {"450 nm": 41, "550 nm": 52, "633 nm": 57, "650 nm": 57}, "permittivity_at_633_nm": {"ε1": -3.6, "ε2": 12}, "interband_ε2": {"0.5 eV": 14, "0.75 eV": 17, "1 eV": 28, "1.25 eV": 21, "1.5 eV": 14, "2 eV": 11, "3 eV": 6.4, "5 eV": 5.2}, "plasmonic_quality_−ε1/ε2_at_633_nm": 0.31, "colour_CIELAB": {"L*": 77, "a*": 3, "b*": 11, "C*": 12}, "sunlight_absorbed_by_an_opaque_piece_percent": 45, "daylight_through_a_10_nm_film_percent": 43, "width_of_hyperbolic_range_eV": 0.0, "absorption_of_a_small_sphere_in_water_um2_per_um3": {"400 to 700 nm": 27, "700 to 1350 nm": 6.0}, "mean_interband_ε2_from_800_to_2500_nm": 20}, "ground_state": {"method": "r²SCAN", "program": "dft", "energy_above_hull_meV_per_atom": 6, "magnetic_order": "none"}, "notes_on_the_results": {"notes": ["The free electrons' plasma energy is 4.43 eV (5.1 across c and 2.6 along c). The plasmon is given for light polarised across c, where the crystal conducts best. That polarisation's ε₁ first rises through zero at 3.29 eV, but with an ε₂ of 6.3 that is too damped to count as a plasmon. The lowest zero that is sharp, or has little loss, is the plasmon at 11.54 eV.", "Up to 8 eV, the mean ε₂ of the transitions between bands has local peaks of 29 at 1.1 eV and 9.1 at 4.3 eV. For light polarised across c, the ε₂ of the transitions between bands is already over 1 at 0.3 eV, the lowest energy that is looked at, so no onset is given. A clear window, in which it stays under 1 just above the plasmon, is looked for only where the plasmon lies under 5 eV.", "At 633 nm, by axis, ε is −9.3 + 11i across c and 8.0 + 13i along c. Depending on the polarisation, it reflects 66% across c and 41% along c, a contrast of 25 points.", "The absorption of a small sphere of it in water has no strong, clear peak between 0.5 and 5 eV, but rises to 96 μm² per μm³ by 5 eV. The sphere's plasmon needs ε₁ near −3.5 and a small ε₂.", "From 0.77 eV to 3.28 eV, ε₁ is negative for one polarisation and positive for another, and that is the widest of several such stretches. But to count as hyperbolic it has to be larger in size than ε₂ in both, and no such range is 0.05 eV wide. Within that stretch it comes nearest at 1.88 eV, where ε is −10 + 12i across c and 9.4 + 11i along c."]}, "run_times": {"this_property": ["r²SCAN single point with independent-particle optics (8 atoms, 484 k-points, 112 bands, k·p interpolation between the k-points): 95 s on 4 vCPUs (AMD EPYC)."]}}